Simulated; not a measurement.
{"formula": "Zr3Pd4", "space_group": "R-3", "property": "pair of antisites", "of": {"defect": "Pd and Zr on each other's sites", "charge": 0}, "method": {"name": "r²SCAN supercell, relaxed in a fixed cell", "program": "dft", "known_error": "It wasn't checked against measurement; in our tests larger cells changed it by up to 0.52 eV, and may change it by more where the two atoms aren't neighbours or leave their sites."}, "notes": ["Two nearby atoms of unlike elements, from among Pd and Zr, were exchanged in a supercell of 56 atoms that repeats every 10.4 Å, and all atoms were relaxed in the fixed cell.", "An element's sites are numbered in the order in which the structure lists them."], "structure": {"cell": {"a": 12.562, "c": 5.549}, "sites": [["Zr", "18f", 0.0426, 0.2164, 0.2236], ["Pd", "3a", 0, 0, 0], ["Pd", "3b", 0, 0, 0.5], ["Pd", "18f", 0.054, 0.2695, 0.7078]], "relaxed_in": "r²SCAN", "starting_structure": "a calculated one from the Materials Project"}, "values": {"energy_to_exchange_two_nearby_atoms_eV": 1.7}, "ground_state": {"method": "r²SCAN", "program": "dft", "energy_above_hull_meV_per_atom": 19, "magnetic_order": "none"}, "notes_on_the_results": {"notes": ["The cheapest pair is Pd3–Zr (2.86 Å), whose exchange takes 1.70 eV.", "The mean distance to the atoms that were nearest to each site goes from 2.85 to 3.10 Å with Zr on Pd3's site (5 Zr and 4 Pd, which end at 2.68 to 3.53 Å) and from 2.85 to 2.88 Å with Pd on Zr's site (7 Pd and 1 Zr, which end at 2.72 to 3.44 Å). Those atoms are each site's nearest before the swap, and needn't be so afterwards. The distances that shorten by 0.4 Å or more, to under 3.6 Å, are 1 Pd–Zr from 3.27 to 2.72 Å, 1 Pd–Zr from 3.31 to 2.85 Å, 1 Pd–Zr from 3.50 to 2.98 Å, 1 Pd–Zr from 3.87 to 3.08 Å, 1 Pd–Zr from 3.52 to 3.08 Å, 1 Pd–Zr from 3.62 to 3.10 Å and 1 more, which may include new bonds. In all, 1 Pd and 1 Zr move by 0.6 to 0.8 Å.", "One Pd lies 5.6 Å away, about as far as the supercell reaches, yet its bond to one Zr, which is 5.2 Å from the defect, goes from 3.07 to 3.19 Å. So the distortion may be that of the defect and its copies together, and a lone one's may differ. A learned potential (PET-OMat) gave DFT its first guesses, and found no other low minimum by pushing the atoms around this pair, leaving aside any in which it goes back. Also relaxed: Pd2–Zr (2.93 Å), 0.03 eV higher; Pd1–Zr (2.79 Å), 0.16 eV higher; Pd3–Zr (2.75 Å), 0.31 eV higher; Pd3–Zr (2.88 Å), 0.38 eV higher; Pd3–Zr (2.70 Å), 0.48 eV higher; Pd3–Zr (2.93 Å), 0.71 eV higher; Pd3–Zr (2.95 Å), 0.86 eV higher; Pd3–Zr (3.07 Å), 1.07 eV higher. Part of that comparison is only on the relaxation's coarser k-points."]}, "run_times": {"this_property": ["The learned potential PET-OMat, relaxations of a supercell with an antisite pair (56 atoms, 9 defect positions): 23 s on 16 vCPUs (AMD EPYC).", "r²SCAN relaxation in a fixed cell, 13 runs (56 atoms, 3×3×3 k-mesh): from 2.4 min (6 steps) to 9.2 min (spin-polarised, 5 steps) on 16 vCPUs (Intel Xeon), summing to 55 min.", "r²SCAN single point, 18 runs: from 2.0 min (14 atoms, 648 k-points) to 8.8 min (56 atoms, 162 k-points) on 16 vCPUs, summing to 90 min.", "r²SCAN single point (14 atoms, 108 k-points): 12 s on 4 vCPUs (Intel Xeon).", "Together these used 39 vCPU-hours.", "Its runs, timed or not, include those on the perfect crystal."]}}